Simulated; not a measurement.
{"formula": "SbAsTe3", "space_group": "C2/m", "property": "surface energy and band edges", "of": {"face": "(2 0 1)", "termination": "Te, with Te at 0.57 Å and As at 1.26 Å beneath it as cut"}, "method": {"name": "r²SCAN+rVV10 on a slab, with HSE06 for the band edges that are marked so", "program": "dft", "known_error": "In our tests on ten faces, ionisation energies were on average 0.4 eV off in HSE06 and 0.8 in r²SCAN, and up to 1.1 and 1.7 too low (MgO), and seven faces' affinities 0.3 and 0.4 eV off on average, and up to 0.9 and 1.2; the surface energy is untested."}, "notes": ["Layers, chains or molecules can stay where the learned potential left them, with forces under the limit, so the outer atoms' moves are unsure.", "The cut breaks no bond between nearest neighbours.", "The slab is bare and stoichiometric. A learned potential (PET-OMat) chose its cut and starting positions, from which r²SCAN+rVV10 relaxed it, with its middle held. A reconstruction may have been missed.", "The remaining notes are on the crystal's structure and ground state.", "The ground state's two gaps alone don't show whether spin–orbit coupling has inverted the bands.", "Without spin–orbit coupling, a narrow gap in r²SCAN+rVV10 of a compound of Sb, Te, Hg or Tl can be too wide as well as too narrow.", "With spin–orbit coupling a gap in r²SCAN+rVV10 is usually too narrow, unless the bands are inverted, so it needn't be nearer the real one than the gap without."], "caution": "Some of these results are doubtful; see the notes after them.", "structure": {"cell": {"a": 14.746, "b": 4.151, "c": 10.344, "beta": 96.66}, "sites": [["Sb", "4i", 0.1984, 0, 0.1413], ["As", "4i", 0.3795, 0, 0.5556], ["Te", "4i", 0.0323, 0, 0.3021], ["Te", "4i", 0.2201, 0, 0.6518], ["Te", "4i", 0.381, 0, 0.0456]], "relaxed_in": "r²SCAN+rVV10", "starting_structure": "a calculated one, made by putting other elements into a structure from the Materials Project or the Crystallography Open Database and relaxing it with the learned potential PET-OMat", "slab": {"atoms": 40, "thickness_A": 22.6, "surface_cell": {"a": 4.15, "b": 13.54, "gamma": 98.8}}}, "values": {"surface_energy_J_per_m2": 0.22, "ionisation_energy_eV": 4.78, "electron_affinity_eV": 4.52, "ionisation_energy_hse06_eV": 4.87, "electron_affinity_hse06_eV": 4.38, "gap_at_face_eV": 0.26, "tensile_surface_stress_averaged_over_directions_N_per_m": 0.3, "outer_atoms_move_out_from_slab_middle_A": {"Te": 0.01}}, "ground_state": {"method": "r²SCAN+rVV10", "program": "dft", "energy_above_hull_meV_per_atom": 16, "magnetic_order": "none"}, "notes_on_the_results": {"notes": ["The values leave out spin–orbit coupling, which takes the crystal's gap from 0.26 to 0.15 eV, and can move both band edges. If it inverts the bands, the real face may have states that cross the gap.", "The remaining notes are on the crystal's structure and ground state.", "Another structure of this formula, one from Alexandria in space group Pnma, lies 6 meV per atom below the crystal."]}, "run_times": {"this_property": ["The learned potential PET-OMat, first guess at the structure, which DFT may not use (10 atoms): 8 s on 4 vCPUs (Intel Xeon).", "The learned potential PET-OMat, screening and relaxations of candidate slabs, 3 runs (at most 128 atoms): from 24 s (1 face) to 4.1 min (16 faces) on 16 vCPUs (AMD EPYC), summing to 5.4 min.", "r²SCAN+rVV10 relaxation in a fixed cell, 6 runs (cell with vacuum): from 18 s (20 atoms, 18 k-points, 7 steps) to 55 s (40 atoms, 12 k-points, 5 steps) on 16 vCPUs (AMD EPYC), summing to 3.2 min.", "r²SCAN+rVV10 single point, 4 runs: from 10 s (10 atoms, 105 k-points) to 25 s (20 atoms, 21 k-points, cell with vacuum) on 4 vCPUs (AMD EPYC), summing to 76 s.", "r²SCAN+rVV10 single point, 8 runs: from 9 s (10 atoms, 126 k-points) to 46 s (40 atoms, 21 k-points, cell with vacuum) on 16 vCPUs, summing to 2.8 min.", "r²SCAN+rVV10 single point with band energies, 3 runs (cell with vacuum): from 37 s (30 atoms, 21 k-points, bands at 21 k-points) to 74 s (40 atoms, 21 k-points, bands at 26 k-points) on 16 vCPUs (AMD EPYC), summing to 2.6 min.", "r²SCAN+rVV10 single point with band energies, 2 runs (10 atoms, 60 k-points, bands at 1 k-point): 10 s each on 4 vCPUs (AMD EPYC).", "HSE06 single point with band energies, 4 runs (10 atoms, 60 k-points): from 37 s (bands at 14 k-points) to 87 s (bands at 15 k-points) on 16 vCPUs, summing to 3.6 min.", "HSE06 single point, 3 runs (cell with vacuum): from 15 min (20 atoms, 8 k-points) to 3.2 h (30 atoms, 8 k-points) on 16 vCPUs (AMD EPYC), summing to 3.8 h.", "Together these used 66 vCPU-hours.", "These runs were for 3 cuts of its faces together."]}}